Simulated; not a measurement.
{"formula": "Hg2V3Br8", "space_group": "C2/m", "property": "relaxed structure and formation energy", "method": {"name": "r²SCAN+U+rVV10 (U = 1 eV on V)", "program": "our DFT code", "known_error": "On oxides and halides with a U in our tests, it missed measured formation enthalpies by 0.03 eV per atom and volumes by 2% on average. Its competing phases and elements may have used any of our builds. Put on one zero, their energies agreed within 0.13 meV per atom in nine of ten, but about one magnetic run in fifty ended in another state."}, "notes": ["A learned potential took the relaxation's first steps, and DFT finished it. No distortion of lower symmetry was looked for, except any that an order of spins or orbitals brings, so the crystal may be unstable against one.", "The values with spin–orbit coupling rest on a further run, with no atom moved and the spins started along c. All the others leave it out. In our tests on six compounds, our DFT code and VASP differed by 0.01 eV per atom on average in the coupling's effect on the formation energy.", "The hull is built from a list of measured and predicted phases of these elements, in the same method. Most of those were relaxed by a learned potential and then loosely by DFT, which in a few left the potential's cell as it was.", "The energies of the metals with a U, and of O₂, F₂ and Cl₂, each have a shift that is fitted to measured formation enthalpies.", "The states at the Fermi level are averaged over about 0.1 eV.", "A label such as V1 counts that element's sites, in the structure's order.", "The formation energy is relative to solid Hg, V's fitted energy and solid Br₂.", "Our list of phases has no other structure of this formula, so none was compared.", "r²SCAN+U+rVV10 can choose the wrong magnetic order, or give one to a crystal that really has none."], "caution": "Some of these results are doubtful; see the notes after them.", "structure": {"cell": {"a": 17.705, "b": 7.414, "c": 6.453, "beta": 93.01}, "sites": [["Hg", "4i", 0.2528, 0, 0.992], ["V", "2a", 0, 0, 0], ["V", "4h", 0, 0.2582, 0.5], ["Br", "4i", 0.0847, 0, 0.3455], ["Br", "4i", 0.4128, 0, 0.6306], ["Br", "8j", 0.0796, 0.2411, 0.8445]], "relaxed_in": "r²SCAN+U+rVV10 (U = 1 eV on V)", "before_relaxation": {"source": "a calculated one from the Alexandria database", "space_group": "C2/m", "cell": {"a": 19.614, "b": 7.57, "c": 6.518, "beta": 90.41}, "sites": [["Hg", "4i", 0.2533, 0, 0.9925], ["V", "2a", 0, 0, 0], ["V", "4h", 0, 0.2575, 0.5], ["Br", "4i", 0.0749, 0, 0.335], ["Br", "4i", 0.4234, 0, 0.635], ["Br", "8j", 0.0715, 0.2366, 0.8267]]}}, "values": {"formation_energy_eV_per_atom": -0.829, "energy_above_hull_meV_per_atom": 159, "band_gap_eV": 0.0, "states_at_fermi_level_per_eV_per_atom": 0.33, "unenhanced_sommerfeld_coefficient_mJ_per_K2_per_mol_of_atoms": 0.78, "density_g_per_cm3": 4.68, "volume_Å3_per_atom": 32.54, "magnetic_order": "ferromagnetic", "kind_of_order_is_decided_in_this_method": false, "net_moment_μB_per_formula_unit": 7.0, "formation_energy_with_spin_orbit_eV_per_atom": -0.813, "band_gap_with_spin_orbit_eV": 0.0, "states_at_fermi_level_with_spin_orbit_per_eV_per_atom": 0.33, "dimensions_of_bonding": 3, "is_polar": false, "nearest_neighbours_Å": {"V–Br": 2.52, "Hg–Br": 3.63}, "neighbours": {"Hg": "6 Br at 3.63 to 3.84 Å and 2 Hg at 3.71 Å", "V1": "6 Br (4 at 2.52 and 2 at 2.62 Å) [VBr₆ octahedron]", "V2": "6 Br (2 at 2.54, 2 at 2.57 and 2 at 2.66 Å) [VBr₆ octahedron, angles 86 to 94°]", "Br1": "3 V (1 at 2.62 and 2 at 2.66 Å) and 1 Hg at 3.84 Å", "Br2": "2 V at 2.54 Å (90° apart) and 1 Hg at 3.76 Å", "Br3": "2 V at 2.52 and 2.57 Å (95° apart) and 2 Hg at 3.63 and 3.64 Å"}, "shortest_distances_of_other_pairs_Å": {"V–V": 3.59}, "lowest_mixture_of_other_formulas": [{"formula": "VBr2", "space_group": "P-3m1", "share_of_atoms": 0.692, "formation_energy_eV_per_atom": -1.209, "structure_is_from": "the Materials Project"}, {"formula": "HgBr", "space_group": "I4/mmm", "share_of_atoms": 0.308, "formation_energy_eV_per_atom": -0.492, "structure_is_from": "the Materials Project"}], "energy_above_that_mixture_meV_per_atom": 159}, "notes_on_the_results": {"notes": ["Through its 6 Br, Hg shares a face with 1 V, edges with 2 Hg, and corners with 10 V. Through its 6 Br, V1 shares faces with 2 Hg, edges with 4 V, and corners with 4 Hg. Through its 6 Br, V2 shares edges with 4 V, and corners with 8 Hg.", "The crystal's strongest bonds, judged by their lengths, formed layers before its relaxation, and now form a three-dimensional network. A bond that joins them, Hg–Br, has shortened from 4.13 to 3.63 Å.", "The magnetic order is undecided, since the lowest states are too close to rank with confidence.", "Occupations of the d shells' natural orbitals, out of 1 for each spin, with U = 1 eV on V: V1, majority 0.99 × 2, 0.39, 0.26, 0.24 and minority 0.25, 0.20, 0.09, 0.05 × 2; V2, majority 0.99, 0.98, 0.62, 0.26, 0.23 and minority 0.18, 0.17, 0.05 × 2, 0.04.", "The electrons with a U may settle in several states, and this is the lowest that a search found in this cell.", "The crystal comes out as a metal with its U, which suits insulators: a U favours moments, and an order of charges or orbitals that would open a gap can be missed."]}, "run_times": {"relaxation_and_ground_state": ["The learned potential PET-OMat, first guess at the structure, which DFT may not use (13 atoms): 12 s on 4 vCPUs (AMD EPYC).", "Our DFT code, r²SCAN+U+rVV10 single point, 5 runs (13 atoms): from 18 s (15 k-points, spin-polarised, light settings) to 46 s (24 k-points, spin-polarised) on 4 vCPUs (Intel Xeon), summing to 2.5 min.", "Our DFT code, r²SCAN+U+rVV10 single point, 23 runs (spin-polarised, light settings): from 8 s (13 atoms, 60 k-points) to 68 s (26 atoms, 24 k-points) on 16 vCPUs, summing to 9.3 min.", "Our DFT code, r²SCAN+U+rVV10 search for the lowest filling of the orbitals, 2 runs (13 atoms, 9 k-points, spin-polarised, light settings): 55 s to 13 min each on 4 vCPUs (Intel Xeon).", "Our DFT code, r²SCAN+U+rVV10 relaxation, 5 runs (spin-polarised): from 31 s (13 atoms, 48 k-points, 7 steps) to 82 s (13 atoms, 240 k-points, 2 steps) on 16 vCPUs, summing to 4.2 min.", "Our DFT code, r²SCAN+U+rVV10 single point with band energies, 2 runs (13 atoms, 240 k-points, spin-polarised): 63 s (bands at 157 k-points) and 65 s (bands at 60 k-points) on 16 vCPUs (Intel Xeon).", "Our DFT code, r²SCAN+U+rVV10 single point with density of states (13 atoms, 48 k-points, 384-point k-mesh for the density of states, spin-polarised): 34 s on 16 vCPUs (Intel Xeon).", "Our DFT code, r²SCAN+U+rVV10+SOC single point with density of states (13 atoms, 48 k-points, 384-point k-mesh for the density of states): 95 s on 16 vCPUs (Intel Xeon).", "Together these used 5.8 vCPU-hours."]}}